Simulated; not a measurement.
{"formula": "C7H6BrN3O", "space_group": "P-1", "property": "electric field gradients and quadrupole couplings", "method": {"name": "r²SCAN+rVV10", "program": "dft", "known_error": "In our tests on 74 crystals, 83 quadrupole couplings of various elements lay typically 10% from the measured ones, and within 25% four times in five, though small ones can be far off."}, "notes": ["The gradients are for atoms at rest. Vzz is the tensor's principal value of largest size. A coupling is the size of eQVzz/h, for the isotope's tabulated quadrupole moment Q (Stone, IAEA, INDC(NDS)-0833, 2021). A site's number counts its element's sites in the structure's order.", "Our tests had no ²H, and no ¹⁴N in a molecule. Where water or a CH₃, NH₃ or NH₄ group turns, a measured coupling is an average, and can be far smaller.", "The remaining notes are on the crystal's structure and ground state.", "In a crystal of molecules, the gap in r²SCAN+rVV10 was typically 35 to 45% narrower than by G₀W₀ in our tests."], "caution": "Some of these results are doubtful; see the notes after them.", "structure": {"cell": {"a": 4.322, "b": 9.426, "c": 10.265, "alpha": 115.71, "beta": 95.29, "gamma": 90.12}, "sites": [["C", "2i", 0.0424, 0.3838, 0.1599], ["C", "2i", 0.0472, 0.4867, 0.7175], ["C", "2i", 0.0819, 0.8061, 0.3976], ["C", "2i", 0.0697, 0.7654, 0.8706], ["C", "2i", 0.2637, 0.7727, 0.772], ["C", "2i", 0.2785, 0.6031, 0.1742], ["C", "2i", 0.3433, 0.6383, 0.6543], ["H", "2i", 0.0098, 0.8689, 0.9636], ["H", "2i", -0.0309, 0.8022, 0.4867], ["H", "2i", 0.0526, 0.1254, 0.6483], ["H", "2i", 0.3157, 0.8602, 0.4378], ["H", "2i", 0.3531, 0.3813, 0.0041], ["H", "2i", 0.4988, 0.646, 0.5801], ["O", "2i", 0.4418, 0.6941, 0.1489], ["N", "2i", 0.1007, 0.6461, 0.2888], ["N", "2i", 0.2398, 0.4423, 0.0954], ["N", "2i", 0.2365, 0.4928, 0.6268], ["Br", "2i", 0.4242, 0.9721, 0.7981]], "relaxed_in": "r²SCAN+rVV10", "starting_structure": "a measured one from the Crystallography Open Database"}, "values": {"sites": {"C1": {"Vzz_1e21_V_per_m2": -2.37, "asymmetry": 0.04}, "C2": {"Vzz_1e21_V_per_m2": -1.81, "asymmetry": 0.11}, "C3": {"Vzz_1e21_V_per_m2": 3.61, "asymmetry": 0.07}, "C4": {"Vzz_1e21_V_per_m2": 2.25, "asymmetry": 0.26}, "C5": {"Vzz_1e21_V_per_m2": -2.92, "asymmetry": 0.95}, "C6": {"Vzz_1e21_V_per_m2": 1.64, "asymmetry": 0.82}, "C7": {"Vzz_1e21_V_per_m2": -2.22, "asymmetry": 0.84}, "H1": {"Vzz_1e21_V_per_m2": 2.89, "asymmetry": 0.07, "isotope": "2H", "quadrupole_coupling_size_MHz": 0.2, "highest_NQR_line_MHz": 0.153}, "H2": {"Vzz_1e21_V_per_m2": 2.75, "asymmetry": 0.07, "isotope": "2H", "quadrupole_coupling_size_MHz": 0.19, "highest_NQR_line_MHz": 0.146}, "H3": {"Vzz_1e21_V_per_m2": 2.7, "asymmetry": 0.08, "isotope": "2H", "quadrupole_coupling_size_MHz": 0.187, "highest_NQR_line_MHz": 0.143}, "H4": {"Vzz_1e21_V_per_m2": 2.77, "asymmetry": 0.08, "isotope": "2H", "quadrupole_coupling_size_MHz": 0.192, "highest_NQR_line_MHz": 0.148}, "H5": {"Vzz_1e21_V_per_m2": 2.61, "asymmetry": 0.21, "isotope": "2H", "quadrupole_coupling_size_MHz": 0.181, "highest_NQR_line_MHz": 0.145}, "H6": {"Vzz_1e21_V_per_m2": 2.68, "asymmetry": 0.1, "isotope": "2H", "quadrupole_coupling_size_MHz": 0.185, "highest_NQR_line_MHz": 0.143}, "O": {"Vzz_1e21_V_per_m2": -11.5, "asymmetry": 0.93, "isotope": "17O", "quadrupole_coupling_size_MHz": 7.12, "highest_NQR_line_MHz": 1.91}, "N1": {"Vzz_1e21_V_per_m2": -7.76, "asymmetry": 0.08, "isotope": "14N", "quadrupole_coupling_size_MHz": 3.84, "highest_NQR_line_MHz": 2.95}, "N2": {"Vzz_1e21_V_per_m2": -7.01, "asymmetry": 0.42, "isotope": "14N", "quadrupole_coupling_size_MHz": 3.47, "highest_NQR_line_MHz": 2.96}, "N3": {"Vzz_1e21_V_per_m2": -8.61, "asymmetry": 0.04, "isotope": "14N", "quadrupole_coupling_size_MHz": 4.26, "highest_NQR_line_MHz": 3.23}, "Br": {"Vzz_1e21_V_per_m2": 74.6, "asymmetry": 0.06, "Vzz_axis": "towards a neighbouring C", "isotope": "79Br", "quadrupole_coupling_size_MHz": 557, "highest_NQR_line_MHz": 279}}}, "ground_state": {"method": "r²SCAN+rVV10", "program": "dft", "energy_above_hull_meV_per_atom": 230, "magnetic_order": "none"}, "notes_on_the_results": {"notes": ["By Löwdin's projections, Br's p orbital along the axis of Vzz holds 1.18 electrons, and the two across it 1.94 each on average. These counts move charge from anions to cations, so they compare only between sites with like neighbours, and to about 0.03 electron. In our tests such counts followed large changes of a gradient, but not always those of about 10%.", "Where the asymmetry is near 1, Vzz's sign and axis say little.", "The remaining notes are on the crystal's structure and ground state.", "Its volume ends 6% smaller than in the measured structure from which it began. The calculation leaves out thermal and zero-point expansion."]}, "run_times": {"this_property": ["r²SCAN+rVV10 single point with electric field gradients (36 atoms, 120 k-points): 19 s on 16 vCPUs (AMD EPYC).", "r²SCAN+rVV10 single point (36 atoms, 120 k-points): 30 s on 16 vCPUs (AMD EPYC).", "Together these used 13 vCPU-minutes."]}}